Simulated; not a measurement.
{"formula": "CaY2SnO6", "space_group": "R-3", "property": "spin–orbit splittings at the band edges", "method": {"name": "r²SCAN with spin–orbit coupling", "program": "dft", "known_error": "In our tests on 11 semiconductors with no atom heavier than tellurium, r²SCAN's split-off energies were typically 5% under the measured ones (in Carrier and Wei, arXiv:cond-mat/0403409), while its gaps are usually too narrow, and its spin splittings have had only one test against measurement (Sakano et al., arXiv:1205.3005)."}, "notes": ["The bands, and so the gap, were made self-consistent with spin–orbit coupling, with no atom moved.", "The crystal has an inversion, which with time reversal keeps every level twofold, so no band's spins are split.", "Coordinates of k are in the reciprocal axes of the conventional cell.", "The remaining notes are on the crystal's structure and ground state.", "The gap in r²SCAN is typically 20 to 30% too narrow, by our tests."], "structure": {"cell": {"a": 5.802, "c": 14.476}, "sites": [["Ca", "3a", 0, 0, 0], ["Y", "6c", 0, 0, 0.286], ["Sn", "3b", 0, 0, 0.5], ["O", "18f", 0.0155, 0.2871, 0.5892]], "relaxed_in": "r²SCAN", "starting_structure": "a calculated one from the Alexandria database"}, "values": {"r²SCAN_gap_without_the_coupling_eV": 4.7, "r²SCAN_gap_with_the_coupling_eV": 4.7, "valence_top_at": "zone-boundary point k = (0.5, 0, 0.5)", "conduction_bottom_at": "Γ", "valence_spin_splitting_meV": 0, "valence_spin_splitting_coefficient_α_eV_Å": 0, "conduction_spin_splitting_meV": 0, "conduction_spin_splitting_coefficient_α_eV_Å": 0}, "ground_state": {"method": "r²SCAN", "program": "dft", "energy_above_hull_meV_per_atom": 99, "magnetic_order": "none"}, "notes_on_the_results": {"notes": ["Without the coupling, neither edge is a threefold level that lies clear of the other bands, so no split-off energy is given."]}, "run_times": {"this_property": ["r²SCAN+SOC single point with band energies (10 atoms, 4×4×4 k-mesh, with a search for the band edges over many further k-points): 6 s on 16 vCPUs (AMD EPYC)."]}}